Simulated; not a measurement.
{"series": "Ions by the loss of CO from Co(CO)3X, in the gas", "what_changes": "the ligand X", "about": "These values are gathered from the members' own records, and the series may have further members that aren't given here. A pair of members is compared in the methods that have both. The methods disagree on it if two put it in opposite orders, each by more than any stated margin, and it's otherwise too close to tell if one is within that margin. Signs are counted likewise. A percentage is null where the mean size is within the margin. Agreement between methods doesn't show that they're right.", "quantities": [{"quantity": "the threshold at 0 K of dissociative ionisation, in eV", "methods_and_checks": ["A threshold is the least energy that an electron has to bring for the parts at rest, with no barrier or resonance calculated, and a negative one means that the step gives out energy. Single points in PySCF, in a triple-zeta basis with diffuse functions (quadruple zeta for CCSD(T)), on ωB97X-D3(BJ) structures, with a shared spin–orbit shift and, unless the value is vertical, zero-point energy. A member may never have been made. Each ion has the lowest form that any start reached. Other isomers weren't searched for, and may lie lower. The check that follows covers only the members that are marked as within it. On 16 measured thresholds of dissociative ionisation (of halomethanes, three hydrides and three carbonyls), ωB97M-V is off by a mean of 0.25 eV (2.1%), which passes the limit of 3% that was set beforehand, as do its trends."], "members": [{"member": "e⁻ + Co(allyl)(CO)3 → Co(allyl)(CO)2⁺ + CO + 2 e⁻ (X = allyl, allyl)", "note": "ωB97M-V lies 0.38 eV outside the other functionals' range for this value, so the main value is unsure. In smaller compounds of transition metals where it did so, CCSD(T) usually lay towards the others. The double hybrid lies 1.06 eV outside the other functionals' range for this value. Either side may be wrong, as where one determinant describes a species badly. Its own record has more doubts.", "ωB97M-V": 7.44, "PBE0-D3(BJ)": 7.83, "r²SCAN-D4": 8.56, "B2GP-PLYP-D3(BJ)": 9.62}, {"member": "e⁻ + CoH(CO)3 → CoH(CO)2⁺ + CO + 2 e⁻ (X = H)", "note": "ωB97M-V is 0.76 eV from CCSD(T) for this value, so the main value is unsure. CCSD(T) is unsure, since its triples move it by 1.10 eV for this value. Its own record has more doubts.", "ωB97M-V": 8.54, "PBE0-D3(BJ)": 9.03, "r²SCAN-D4": 9.7, "B2GP-PLYP-D3(BJ)": 10.19, "CCSD(T)": 9.3}, {"member": "e⁻ + CoMe(CO)3 → CoMe(CO)2⁺ + CO + 2 e⁻ (X = Me)", "note": "ωB97M-V is 0.84 eV from CCSD(T) for this value, so the main value is unsure. CCSD(T) is unsure, since its triples move it by 1.10 eV for this value. Its own record has more doubts.", "ωB97M-V": 8.3, "PBE0-D3(BJ)": 8.72, "r²SCAN-D4": 9.35, "B2GP-PLYP-D3(BJ)": 9.96, "CCSD(T)": 9.14}, {"member": "e⁻ + CoEt(CO)3 → CoEt(CO)2⁺ + CO + 2 e⁻ (X = Et)", "note": "CoEt(CO)3 has 1 further Co–H contact at a bonding distance (1.76 Å). ωB97M-V lies 0.39 eV outside the other functionals' range for this value, so the main value is unsure. In smaller compounds of transition metals where it did so, CCSD(T) usually lay towards the others. The double hybrid lies 0.91 eV outside the other functionals' range for this value. Either side may be wrong, as where one determinant describes a species badly. Its own record has more doubts.", "ωB97M-V": 7.55, "PBE0-D3(BJ)": 7.94, "r²SCAN-D4": 8.67, "B2GP-PLYP-D3(BJ)": 9.57}, {"member": "e⁻ + Co(CF3)(CO)3 → Co(CF3)(CO)2⁺ + CO + 2 e⁻ (X = CF3, trifluoromethyl)", "note": "ωB97M-V lies 0.36 eV outside the other functionals' range for this value, so the main value is unsure. In smaller compounds of transition metals where it did so, CCSD(T) usually lay towards the others. The triplet of Co(CF3)(CO)3 lies too close to its singlet to be sure of its spin.", "ωB97M-V": 8.76, "PBE0-D3(BJ)": 9.12, "r²SCAN-D4": 9.65, "B2GP-PLYP-D3(BJ)": 10.14}, {"member": "e⁻ + Co(SiH3)(CO)3 → Co(SiH3)(CO)2⁺ (rearranged) + CO + 2 e⁻ (X = SiH3, silyl)", "note": "Co(SiH3)(CO)3 has 1 further Co–H contact at a bonding distance (1.79 Å). Co(SiH3)(CO)2⁺ has 1 new Co–H contact at a bonding distance (1.65 Å). So this value isn't comparable with an intact ion's. ωB97M-V is 0.99 eV from CCSD(T) for this value, so the main value is unsure. CCSD(T) is unsure, since its triples move it by 1.23 eV for this value. Its own record has more doubts.", "ωB97M-V": 8.15, "PBE0-D3(BJ)": 8.63, "r²SCAN-D4": 9.38, "B2GP-PLYP-D3(BJ)": 10.55, "CCSD(T)": 9.14}, {"member": "e⁻ + Co(SiCl3)(CO)3 → Co(SiCl3)(CO)2⁺ + CO + 2 e⁻ (X = SiCl3, trichlorosilyl)", "note": "ωB97M-V lies 0.39 eV outside the other functionals' range for this value, so the main value is unsure. In smaller compounds of transition metals where it did so, CCSD(T) usually lay towards the others. The double hybrid lies 0.84 eV outside the other functionals' range for this value. Either side may be wrong, as where one determinant describes a species badly. Its own record has more doubts.", "ωB97M-V": 8.21, "PBE0-D3(BJ)": 8.6, "r²SCAN-D4": 9.27, "B2GP-PLYP-D3(BJ)": 10.11}, {"member": "e⁻ + CoF(CO)3 → CoF(CO)2⁺ + CO + 2 e⁻ (X = F)", "note": "The methods disagree on the spin of CoF(CO)3: the singlet is lower in B2GP-PLYP-D3(BJ), by up to 0.28 eV. The relaxed CoF(CO)3 is taken as the triplet in every method. ωB97M-V is 0.43 eV from CCSD(T) for this value, so the main value is unsure. Its own record has more doubts.", "ωB97M-V": 9.07, "PBE0-D3(BJ)": 9.46, "r²SCAN-D4": 10.23, "B2GP-PLYP-D3(BJ)": 9.6, "CCSD(T)": 9.5}, {"member": "e⁻ + CoCl(CO)3 → CoCl(CO)2⁺ + CO + 2 e⁻ (X = Cl)", "note": "The methods disagree on the spin of CoCl(CO)3: the singlet is lower in B2GP-PLYP-D3(BJ), by up to 0.07 eV. The relaxed CoCl(CO)3 is taken as the triplet in every method. ωB97M-V is 0.45 eV from CCSD(T) for this value, so the main value is unsure. Its own record has more doubts.", "ωB97M-V": 9.27, "PBE0-D3(BJ)": 9.61, "r²SCAN-D4": 10.3, "B2GP-PLYP-D3(BJ)": 10.07, "CCSD(T)": 9.71}, {"member": "e⁻ + CoBr(CO)3 → CoBr(CO)2⁺ + CO + 2 e⁻ (X = Br)", "note": "The methods disagree on the spin of CoBr(CO)3: the singlet is lower in B2GP-PLYP-D3(BJ), by up to 0.13 eV. The relaxed CoBr(CO)3 is taken as the triplet in every method. ωB97M-V is 0.44 eV from CCSD(T) for this value, so the main value is unsure. Its own record has more doubts.", "ωB97M-V": 9.26, "PBE0-D3(BJ)": 9.58, "r²SCAN-D4": 10.23, "B2GP-PLYP-D3(BJ)": 10.08, "CCSD(T)": 9.71}, {"member": "e⁻ + CoI(CO)3 → CoI(CO)2⁺ + CO + 2 e⁻ (X = I)", "note": "The methods disagree on the spin of CoI(CO)3: the singlet is lower in B2GP-PLYP-D3(BJ), by up to 0.24 eV. The relaxed CoI(CO)3 is taken as the triplet in every method. The methods disagree on the spin of CoI(CO)2⁺: the doublet is lower in B2GP-PLYP-D3(BJ), by up to 0.40 eV. The relaxed CoI(CO)2⁺ is taken as the quartet in every method. Its own record has more doubts.", "ωB97M-V": 9.26, "PBE0-D3(BJ)": 9.47, "r²SCAN-D4": 9.98, "B2GP-PLYP-D3(BJ)": 10.17, "CCSD(T)": 9.6}], "agreement": {"margin": 0.05, "all methods": {"on_each_member's_sign": {"agree": 11, "disagree": 0}, "on_each_pair's_order": {"agree": 24, "disagree": 20, "too_close_to_tell": 11}}, "PBE0-D3(BJ) against ωB97M-V": {"on_each_member's_sign": {"agree": 11, "disagree": 0}, "on_each_pair's_order": {"agree": 50, "disagree": 0, "too_close_to_tell": 5}, "mean_difference": 0.38, "mean_absolute_difference_as_percent_of_the_mean_size": 4.5, "mean_absolute_difference_in_changes_between_members_as_percent_of_their_mean_size": 10.9}, "r²SCAN-D4 against ωB97M-V": {"on_each_member's_sign": {"agree": 11, "disagree": 0}, "on_each_pair's_order": {"agree": 47, "disagree": 2, "too_close_to_tell": 6}, "mean_difference": 1.05, "mean_absolute_difference_as_percent_of_the_mean_size": 12.3, "mean_absolute_difference_in_changes_between_members_as_percent_of_their_mean_size": 20.7}, "B2GP-PLYP-D3(BJ) against ωB97M-V": {"on_each_member's_sign": {"agree": 11, "disagree": 0}, "on_each_pair's_order": {"agree": 26, "disagree": 17, "too_close_to_tell": 12}, "mean_difference": 1.48, "mean_absolute_difference_as_percent_of_the_mean_size": 17.3, "mean_absolute_difference_in_changes_between_members_as_percent_of_their_mean_size": 96.4}, "CCSD(T) against ωB97M-V": {"on_each_member's_sign": {"agree": 7, "disagree": 0}, "on_each_pair's_order": {"agree": 17, "disagree": 0, "too_close_to_tell": 4}, "mean_difference": 0.607, "mean_absolute_difference_as_percent_of_the_mean_size": 6.9, "mean_absolute_difference_in_changes_between_members_as_percent_of_their_mean_size": 51.5}}}, {"quantity": "the threshold at 0 K of dissociative attachment, with the electron on what remains, in eV", "methods_and_checks": ["A threshold is the least energy that an electron has to bring for the parts at rest, with no barrier or resonance calculated, and a negative one means that the step gives out energy. Single points in PySCF, in a triple-zeta basis with diffuse functions (quadruple zeta for CCSD(T)), on ωB97X-D3(BJ) structures, with a shared spin–orbit shift and, unless the value is vertical, zero-point energy. A member may never have been made. Each ion has the lowest form that any start reached. Other isomers weren't searched for, and may lie lower. Thresholds of attachment aren't checked against measurements."], "members": [{"member": "e⁻ + Co(allyl)(CO)3 → Co(allyl)(CO)2⁻ + CO (X = allyl, allyl)", "note": "The double hybrid lies 1.91 eV outside the other functionals' range for this value. Either side may be wrong, as where one determinant describes a species badly. In the reference determinant of B2GP-PLYP-D3(BJ), Co(allyl)(CO)2⁻ is a mixture of spins (⟨S²⟩ is 1.49, against 0.75 for a pure doublet), which makes B2GP-PLYP-D3(BJ) less sure.", "ωB97M-V": 0.07, "PBE0-D3(BJ)": 0.14, "r²SCAN-D4": 0.29, "B2GP-PLYP-D3(BJ)": 2.2}, {"member": "e⁻ + CoH(CO)3 → CoH(CO)2⁻ + CO (X = H)", "note": "ωB97M-V is 0.47 eV from CCSD(T) for this value, so the main value is unsure. The double hybrid lies 1.89 eV outside the other functionals' range for this value. Either side may be wrong, as where one determinant describes a species badly. Its own record has more doubts.", "ωB97M-V": -0.05, "PBE0-D3(BJ)": 0.08, "r²SCAN-D4": 0.19, "B2GP-PLYP-D3(BJ)": 2.08, "CCSD(T)": 0.41}, {"member": "e⁻ + CoMe(CO)3 → CoMe(CO)2⁻ + CO (X = Me)", "note": "ωB97M-V is 0.36 eV from CCSD(T) for this value, so the main value is unsure. CCSD(T) is unsure, since its triples move it by 0.60 eV for this value. Its own record has more doubts.", "ωB97M-V": -0.31, "PBE0-D3(BJ)": -0.23, "r²SCAN-D4": -0.06, "B2GP-PLYP-D3(BJ)": 1.27, "CCSD(T)": 0.05}, {"member": "e⁻ + CoEt(CO)3 → CoEt(CO)2⁻ (rearranged) + CO (X = Et)", "note": "CoEt(CO)3 has 1 further Co–H contact at a bonding distance (1.76 Å). CoEt(CO)2⁻ has 1 stretched or broken Co–H bond (3.27 Å). So this value isn't comparable with an intact ion's. The double hybrid lies 1.67 eV outside the other functionals' range for this value. Either side may be wrong, as where one determinant describes a species badly. In ωB97M-V, CoEt(CO)2⁻ is a mixture of spins (⟨S²⟩ is 1.12, against 0.75 for a pure doublet), and no energy is corrected for that.", "ωB97M-V": 0.03, "PBE0-D3(BJ)": 0.13, "r²SCAN-D4": 0.46, "B2GP-PLYP-D3(BJ)": 2.12}, {"member": "e⁻ + Co(CF3)(CO)3 → Co(CF3)(CO)2⁻ + CO (X = CF3, trifluoromethyl)", "note": "The double hybrid lies 1.32 eV outside the other functionals' range for this value. Either side may be wrong, as where one determinant describes a species badly. The triplet of Co(CF3)(CO)3 lies too close to its singlet to be sure of its spin. Its own record has more doubts.", "ωB97M-V": -0.98, "PBE0-D3(BJ)": -0.88, "r²SCAN-D4": -0.71, "B2GP-PLYP-D3(BJ)": 0.61}, {"member": "e⁻ + Co(SiH3)(CO)3 → Co(SiH3)(CO)2⁻ + CO (X = SiH3, silyl)", "note": "Co(SiH3)(CO)3 has 1 further Co–H contact at a bonding distance (1.79 Å). ωB97M-V is 0.75 eV from CCSD(T) for this value, so the main value is unsure. CCSD(T) is unsure, since its triples move it by 0.72 eV for this value. Its own record has more doubts.", "ωB97M-V": -0.61, "PBE0-D3(BJ)": -0.44, "r²SCAN-D4": 0.0, "B2GP-PLYP-D3(BJ)": 2.11, "CCSD(T)": 0.14}, {"member": "e⁻ + Co(SiCl3)(CO)3 → Co(SiCl3)(CO)2⁻ + CO (X = SiCl3, trichlorosilyl)", "note": "The double hybrid lies 1.40 eV outside the other functionals' range for this value. Either side may be wrong, as where one determinant describes a species badly. In the reference determinant of B2GP-PLYP-D3(BJ), Co(SiCl3)(CO)2⁻ is a mixture of spins (⟨S²⟩ is 1.51, against 0.75 for a pure doublet), which makes B2GP-PLYP-D3(BJ) less sure.", "ωB97M-V": -1.47, "PBE0-D3(BJ)": -1.27, "r²SCAN-D4": -0.84, "B2GP-PLYP-D3(BJ)": 0.56}, {"member": "e⁻ + CoF(CO)3 → CoF(CO)2⁻ + CO (X = F)", "note": "The methods disagree on the spin of CoF(CO)3: the singlet is lower in B2GP-PLYP-D3(BJ), by up to 0.28 eV. The relaxed CoF(CO)3 is taken as the triplet in every method. In the reference determinant of B2GP-PLYP-D3(BJ), CoF(CO)3 is a mixture of spins (⟨S²⟩ is 2.27, against 2.00 for a pure triplet), which makes B2GP-PLYP-D3(BJ) less sure. Its own record has more doubts.", "ωB97M-V": -0.62, "PBE0-D3(BJ)": -0.69, "r²SCAN-D4": -0.89, "B2GP-PLYP-D3(BJ)": -0.59, "CCSD(T)": -0.9}, {"member": "e⁻ + CoCl(CO)3 → CoCl(CO)2⁻ + CO (X = Cl)", "note": "The methods disagree on the spin of CoCl(CO)3: the singlet is lower in B2GP-PLYP-D3(BJ), by up to 0.07 eV. The relaxed CoCl(CO)3 is taken as the triplet in every method. In ωB97M-V, CoCl(CO)2⁻ is a mixture of spins (⟨S²⟩ is 1.03, against 0.75 for a pure doublet), and no energy is corrected for that.", "ωB97M-V": -0.73, "PBE0-D3(BJ)": -0.78, "r²SCAN-D4": -0.99, "B2GP-PLYP-D3(BJ)": -0.37, "CCSD(T)": -1.0}, {"member": "e⁻ + CoBr(CO)3 → CoBr(CO)2⁻ + CO (X = Br)", "note": "The methods disagree on the spin of CoBr(CO)3: the singlet is lower in B2GP-PLYP-D3(BJ), by up to 0.13 eV. The relaxed CoBr(CO)3 is taken as the triplet in every method. In ωB97M-V, CoBr(CO)2⁻ is a mixture of spins (⟨S²⟩ is 1.01, against 0.75 for a pure doublet), and no energy is corrected for that.", "ωB97M-V": -0.75, "PBE0-D3(BJ)": -0.79, "r²SCAN-D4": -0.99, "B2GP-PLYP-D3(BJ)": -0.37, "CCSD(T)": -1.01}, {"member": "e⁻ + CoI(CO)3 → CoI(CO)2⁻ + CO (X = I)", "note": "The methods disagree on the spin of CoI(CO)3: the singlet is lower in B2GP-PLYP-D3(BJ), by up to 0.24 eV. The relaxed CoI(CO)3 is taken as the triplet in every method. In ωB97M-V, CoI(CO)2⁻ is a mixture of spins (⟨S²⟩ is 0.98, against 0.75 for a pure doublet), and no energy is corrected for that.", "ωB97M-V": -0.79, "PBE0-D3(BJ)": -0.82, "r²SCAN-D4": -1.0, "B2GP-PLYP-D3(BJ)": -0.39, "CCSD(T)": -1.03}], "agreement": {"margin": 0.05, "all methods": {"on_each_member's_sign": {"agree": 5, "disagree": 4, "too_close_to_tell": 2}, "on_each_pair's_order": {"agree": 34, "disagree": 13, "too_close_to_tell": 8}}, "PBE0-D3(BJ) against ωB97M-V": {"on_each_member's_sign": {"agree": 9, "disagree": 0, "too_close_to_tell": 2}, "on_each_pair's_order": {"agree": 49, "disagree": 0, "too_close_to_tell": 6}, "mean_difference": 0.06, "mean_absolute_difference_as_percent_of_the_mean_size": 16.2, "mean_absolute_difference_in_changes_between_members_as_percent_of_their_mean_size": 20.3}, "r²SCAN-D4 against ωB97M-V": {"on_each_member's_sign": {"agree": 8, "disagree": 0, "too_close_to_tell": 3}, "on_each_pair's_order": {"agree": 41, "disagree": 8, "too_close_to_tell": 6}, "mean_difference": 0.152, "mean_absolute_difference_as_percent_of_the_mean_size": 56.6, "mean_absolute_difference_in_changes_between_members_as_percent_of_their_mean_size": 73.4}, "B2GP-PLYP-D3(BJ) against ωB97M-V": {"on_each_member's_sign": {"agree": 5, "disagree": 4, "too_close_to_tell": 2}, "on_each_pair's_order": {"agree": 34, "disagree": 12, "too_close_to_tell": 9}, "mean_difference": 1.4, "mean_absolute_difference_as_percent_of_the_mean_size": 240.9, "mean_absolute_difference_in_changes_between_members_as_percent_of_their_mean_size": 197.9}, "CCSD(T) against ωB97M-V": {"on_each_member's_sign": {"agree": 4, "disagree": 1, "too_close_to_tell": 2}, "on_each_pair's_order": {"agree": 16, "disagree": 1, "too_close_to_tell": 4}, "mean_difference": 0.0743, "mean_absolute_difference_as_percent_of_the_mean_size": 67.9, "mean_absolute_difference_in_changes_between_members_as_percent_of_their_mean_size": 160.6}}}]}